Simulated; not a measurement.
{"material": "amorphous Al₅₉Li₃₄Si₇ oxide", "family": "silicate glasses and oxynitrides", "design": {"base": "Al", "second": "Si", "second_percent": 7, "third": "Li", "third_percent": 34, "fourth": null, "fourth_percent": 0, "nitrogen": 0}, "nominal_atomic_percent": {"Al": 26.88, "Li": 15.49, "O": 54.44, "Si": 3.19}, "method": "One cell of this glass, which learned potentials quenched from the melt and DFT then relaxed. One cell's values scatter about the glass's. Springs kept the hot anions from pairing. So fast a quench leaves more disorder than a real glass has, and the composition may really crystallise or unmix. VASP then calculated the cells in r²SCAN+rVV10 at one k-point, without spin. A cell counts as relaxed if no force is over 0.15 eV/Å. A learned potential proposes how the ions follow a strain or a field, and directions in which it slides are pinned. That can leave one cell's modulus a fifth too high. The moduli are Voigt's averages, an upper bound. Neighbours are counted within 1.32 times the cation's usual distance to its three nearest anions, and their means are over the cations. The mean bond length averages each kind of bond's median. The formation energy is from the elements' crystals and molecules, whose runs had their own cutoff and k-meshes, with no correction. The electrons' responses are plain r²SCAN's. The spectrum is of independent electrons on a finer mesh, with the empty bands raised by HSE06's shift. Tauc's line is fitted where α is 30,000 to 200,000 per cm, and no gap is given where it ends well below the cells' lowest transitions. The index is at 633 nm, from ε∞ in a finite field, with that spectrum's dispersion.", "check_against_measurements": {"summary": "Against measurements on dense films and bulk glasses of oxides and oxynitrides, this method's mean error, and its root-mean-square error in a change, were: density 1% low and 5% (45 cases); Young's modulus 18% low and 21% (29 cases); index 1% high and 3% (34 cases); dielectric constant κ 3% low and 37% (76 cases); Tauc gap 13% low and 23% (31 cases, and 1 with no value). Over amorphous materials of all sorts, they were 1% high and 2% for 50 bond lengths, and 1% high and 13% for 53 coordination numbers. No formation energy or thermal conductivity was compared.", "properties": {"density": {"bar": "met", "least_change_taken_as_resolved": "12%"}, "Young's modulus": {"bar": "missed, with an error in a change of 21% (23% among films), against a bar of 11% and 64% for predicting no change", "least_change_taken_as_resolved": "26%"}, "refractive index": {"bar": "missed, with an error in a change of 4.1% among films, against a bar of 3.5% and 19% for predicting no change", "least_change_taken_as_resolved": "7%"}, "dielectric constant κ": {"bar": "missed, with an error in a change of 37% (45% among films), against a bar of 15% and 90% for predicting no change", "least_change_taken_as_resolved": "45%"}, "Tauc gap": {"bar": "missed, with an error in a change of 23%, against a bar of 9% and 39% for predicting no change", "least_change_taken_as_resolved": "26%"}, "mean bond length": {"bar": "missed, with an error in a change of 2.7% among films, against a bar of 2% and 22% for predicting no change", "least_change_taken_as_resolved": "4%"}, "mean coordination number": {"bar": "missed, with an error in a change of 13% (15% among films), against a bar of 10% and 69% for predicting no change", "least_change_taken_as_resolved": "17%"}}}, "atoms_in_the_cell": {"Al": 27, "Li": 15, "O": 54, "Si": 3}, "density_g_per_cm3": 2.642, "youngs_modulus_gpa": 113.813, "mean_coordination": 4.089, "mean_bond_length_angstrom": 1.844, "formation_energy_ev_per_atom": -3.003, "static_dielectric_constant": 7.25, "refractive_index": 1.607, "tauc_gap_ev": 5.636, "bulk_modulus_gpa": 85.641, "shear_modulus_gpa": 44.51, "electronic_dielectric_constant": 2.545, "hse06_gap_between_levels_at_gamma_ev": 5.213, "failures": [], "structure_from_the_learned_potential": {"cubic_cell_side_angstrom": 10.387, "positions_angstrom": {"Al": [[8.924, 0.181, 4.632], [4.345, 9.353, 0.28], [9.422, 7.534, 1.396], [7.913, 8.401, 6.822], [7.016, 1.946, 2.876], [8.142, 0.914, 7.428], [0.015, 9.96, 1.901], [1.242, 2.594, 2.709], [3.866, 8.91, 3.192], [1.353, 8.392, 10.216], [7.488, 1.663, 10.131], [2.997, 10.368, 5.269], [4.041, 2.838, 4.178], [1.986, 3.936, 0.255], [7.364, 4.614, 9.671], [7.172, 5.879, 1.926], [9.268, 3.377, 1.326], [0.939, 8.322, 3.855], [6.324, 7.097, 10.149], [1.993, 9.957, 7.667], [8.12, 6.07, 4.333], [9.712, 6.523, 8.773], [4.823, 8.442, 6.142], [0.421, 1.833, 6.514], [3.73, 6.626, 1.262], [1.509, 4.626, 7.637], [5.856, 2.861, 7.623]], "Li": [[5.888, 0.759, 5.109], [2.967, 2.378, 6.763], [4.208, 5.132, 9.219], [7.262, 5.788, 7.361], [8.293, 9.121, 9.809], [0.287, 1.113, 9.706], [6.551, 4.041, 4.816], [10.065, 6.464, 5.967], [1.702, 5.302, 4.391], [5.904, 9.859, 8.584], [9.746, 3.327, 8.833], [4.803, 6.161, 3.911], [1.715, 7.354, 6.893], [3.978, 1.489, 1.648], [7.186, 9.937, 1.965]], "O": [[9.669, 1.689, 7.808], [3.071, 5.257, 0.459], [5.821, 8.702, 10.029], [3.125, 8.036, 0.262], [9.983, 9.474, 3.877], [6.583, 5.617, 3.62], [3.81, 1.533, 5.331], [4.283, 0.335, 9.583], [3.756, 4.473, 4.901], [0.059, 7.1, 10.292], [0.644, 3.71, 1.403], [9.544, 1.87, 5.158], [2.949, 2.572, 2.878], [0.895, 10.008, 0.33], [8.744, 5.018, 8.726], [8.554, 9.979, 6.283], [8.651, 4.501, 5.074], [8.809, 6.452, 2.764], [1.34, 3.298, 6.513], [3.383, 9.326, 6.746], [5.514, 6.37, 1.195], [5.701, 4.377, 6.654], [0.255, 1.225, 2.474], [6.223, 8.756, 7.065], [0.556, 3.704, 3.949], [8.586, 7.812, 8.311], [1.395, 0.385, 6.157], [5.731, 2.716, 3.736], [2.334, 9.475, 3.896], [3.039, 2.47, 0.198], [6.713, 1.408, 1.265], [4.773, 9.37, 4.644], [1.406, 8.57, 8.434], [7.447, 0.511, 3.774], [0.668, 8.116, 2.109], [1.15, 3.918, 9.153], [7.867, 6.925, 0.545], [3.637, 7.2, 2.903], [7.777, 4.406, 1.013], [4.424, 9.928, 1.908], [8.559, 2.975, 2.968], [4.218, 2.554, 8.171], [0.511, 6.052, 7.531], [1.091, 7.02, 4.969], [2.074, 1.12, 8.49], [3.22, 5.191, 7.472], [6.756, 1.719, 6.688], [6.747, 3.026, 9.162], [9.111, 2.284, 0.009], [7.563, 0.341, 8.991], [8.192, 7.057, 5.733], [8.833, 9.259, 1.316], [4.645, 6.719, 5.853], [6.119, 5.736, 9.063]], "Si": [[3.403, 1.644, 9.26], [9.447, 3.306, 4.341], [4.308, 5.196, 6.27]]}}, "structure_relaxed_by_dft": {"cubic_cell_side_angstrom": 10.383, "positions_angstrom": {"Al": [[8.927, 0.181, 4.633], [4.346, 9.353, 0.273], [9.422, 7.528, 1.398], [7.91, 8.399, 6.819], [7.012, 1.94, 2.877], [8.138, 0.909, 7.421], [0.02, 9.958, 1.909], [1.242, 2.596, 2.711], [3.854, 8.906, 3.189], [1.354, 8.385, 10.216], [7.487, 1.654, 10.125], [3.0, 10.364, 5.265], [4.041, 2.841, 4.18], [1.978, 3.936, 0.259], [7.358, 4.6, 9.663], [7.171, 5.882, 1.921], [9.258, 3.378, 1.328], [0.939, 8.317, 3.855], [6.325, 7.094, 10.141], [1.986, 9.95, 7.659], [8.112, 6.069, 4.327], [9.704, 6.516, 8.773], [4.822, 8.446, 6.138], [0.421, 1.829, 6.511], [3.728, 6.624, 1.263], [1.506, 4.627, 7.633], [5.855, 2.858, 7.617]], "Li": [[5.886, 0.765, 5.11], [2.957, 2.38, 6.765], [4.209, 5.116, 9.222], [7.284, 5.789, 7.348], [8.263, 9.1, 9.817], [0.278, 1.111, 9.702], [6.557, 4.036, 4.821], [10.055, 6.432, 5.959], [1.726, 5.302, 4.377], [5.888, 9.873, 8.571], [9.744, 3.323, 8.828], [4.799, 6.152, 3.904], [1.704, 7.356, 6.89], [3.965, 1.487, 1.644], [7.188, 9.922, 1.977]], "O": [[9.668, 1.677, 7.805], [3.075, 5.246, 0.474], [5.821, 8.7, 10.017], [3.13, 8.029, 0.256], [9.983, 9.469, 3.875], [6.579, 5.611, 3.611], [3.806, 1.537, 5.332], [4.282, 0.339, 9.573], [3.757, 4.476, 4.896], [0.063, 7.09, 10.29], [0.636, 3.712, 1.406], [9.538, 1.87, 5.159], [2.95, 2.582, 2.878], [0.909, 10.004, 0.341], [8.738, 5.011, 8.718], [8.562, 9.971, 6.283], [8.648, 4.504, 5.077], [8.807, 6.454, 2.763], [1.33, 3.3, 6.51], [3.382, 9.324, 6.743], [5.514, 6.379, 1.199], [5.698, 4.372, 6.65], [0.254, 1.228, 2.478], [6.223, 8.772, 7.053], [0.557, 3.709, 3.945], [8.574, 7.8, 8.307], [1.394, 0.384, 6.147], [5.73, 2.709, 3.742], [2.326, 9.476, 3.892], [3.025, 2.469, 0.198], [6.716, 1.4, 1.266], [4.758, 9.375, 4.64], [1.403, 8.564, 8.436], [7.45, 0.507, 3.775], [0.673, 8.11, 2.108], [1.152, 3.921, 9.149], [7.866, 6.934, 0.547], [3.626, 7.197, 2.905], [7.775, 4.409, 1.009], [4.413, 9.924, 1.903], [8.55, 2.973, 2.972], [4.218, 2.568, 8.171], [0.504, 6.05, 7.532], [1.101, 7.02, 4.975], [2.074, 1.124, 8.47], [3.213, 5.193, 7.464], [6.756, 1.719, 6.68], [6.747, 3.013, 9.156], [9.105, 2.281, 0.013], [7.562, 0.335, 8.982], [8.18, 7.052, 5.732], [8.837, 9.256, 1.323], [4.656, 6.722, 5.852], [6.116, 5.729, 9.063]], "Si": [[3.397, 1.649, 9.251], [9.445, 3.307, 4.341], [4.31, 5.2, 6.268]]}}, "run_times": ["melt and quench on the learned potential PET-MAD-S 1.6 (with VASP's single points, to correct its pressure), 6 runs (98 to 101 atoms): 4,199 to 7,770 s each on 4 vCPUs (AMD EPYC).", "r²SCAN+rVV10 relaxation in VASP, 6 runs (98 to 101 atoms): 172 to 438 s each on 16 vCPUs (AMD EPYC, Intel Xeon).", "r²SCAN response to a field in VASP, 4 runs (98 to 99 atoms): 347 to 918 s each on 16 vCPUs (AMD EPYC, Intel Xeon).", "r²SCAN+rVV10 force constants in VASP, 4 runs (98 to 99 atoms): 455 to 827 s each on 16 vCPUs (AMD EPYC).", "r²SCAN+rVV10 elastic constants in VASP, 6 runs (98 to 101 atoms): 739 to 872 s each on 16 vCPUs (AMD EPYC, Intel Xeon).", "HSE06 levels in VASP, 4 runs (98 to 99 atoms): 92 to 183 s each on 16 vCPUs (AMD EPYC, Intel Xeon).", "r²SCAN optical spectrum in VASP, 4 runs (98 to 99 atoms): 308 to 468 s each on 16 vCPUs (AMD EPYC, Intel Xeon)."]}